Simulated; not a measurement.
{"formula": "Ni8PdS8", "space_group": "Fm-3m", "property": "electric field gradients and quadrupole couplings", "method": {"name": "r²SCAN", "program": "dft", "known_error": "In our tests on 74 crystals, 83 quadrupole couplings of various elements lay typically 10% from the measured ones, and within 25% four times in five, though small ones can be far off."}, "caution": "Some of these results are doubtful; see the notes after them.", "structure": {"cell": {"a": 10.12}, "sites": [["Ni", "32f", 0.3719, 0.3719, 0.3719], ["Pd", "4a", 0, 0, 0], ["S", "8c", 0.25, 0.25, 0.25], ["S", "24e", 0.2515, 0, 0]], "relaxed_in": "r²SCAN", "starting_structure": "a calculated one from the Open Quantum Materials Database"}, "values": {"sites": null}, "ground_state": {"method": "r²SCAN", "program": "dft", "energy_above_hull_meV_per_atom": 23, "magnetic_order": "none"}, "notes_on_the_results": {"notes": ["The gradients are for atoms at rest. Vzz is the tensor's principal value of largest size, in 10²¹ V/m², and η its asymmetry. C_Q is the size of eQVzz/h, for ³³S, which has spin 3/2 and Q = −69.4 mb (Stone, IAEA, INDC(NDS)-0833, 2021). A site's number counts its element's sites in the structure's order. None is given as a value, since a gradient at S didn't settle.", "S1 has no gradient.", "The gradient at S2 didn't settle, since its Vzz of about −0.73 changes by 0.21 on a coarser mesh of k-points.", "Vzz at other sites: Ni −7.86, Pd 0 by symmetry.", "At another element's site that isn't called unsure, a coarser mesh of k-points may change the gradient by up to a quarter, or by 0.04 × 10²¹ V/m² where it is small."]}, "run_times": {"this_property": ["r²SCAN single point with electric field gradients, 2 runs (17 atoms): 17 s (7×7×7 k-mesh) and 25 s (9×9×9 k-mesh) on 4 vCPUs (AMD EPYC)."]}}